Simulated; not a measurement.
{"formula": "Ag2SnSeS2", "space_group": "Cmc2_1", "property": "point defect", "of": {"defect": "F on Se's site"}, "method": {"name": "HSE06 supercell at one k-point, with the atoms held where r²SCAN+rVV10 left them after a search in PBEsol, and corrected for its size", "program": "VASP 6.6.1, with our DFT code for the band gap and the permittivities, and pydefect 0.10.1 for the correction"}, "notes": ["Charges from +1 to −1 were calculated, in a supercell of 48 atoms whose images lie 9.9 Å apart. There, at one mean-value k-point, away from Γ, VASP relaxed eleven defect structures with PBEsol, and then, with r²SCAN+rVV10, the best at each charge that the defect held. A relaxation stops, often at its first step in the second functional, once it is predicted to gain under 4 meV more in the first or 8 meV in the second, and that gain is counted. One that runs out of steps may have up to 50 meV left. The size correction (after Kumagai and Oba) uses a static permittivity of 9.7 to 12.4 by axis, from our DFT code's perturbation theory with r²SCAN. That functional gives this crystal a direct gap of only 0.46 eV, so the permittivity is a rough one, from a coarse k-mesh that avoids the points of high symmetry.", "VASP then ran HSE06 on three of the defect's structures and on the perfect cell, with the atoms held. Those are the states that were stable in r²SCAN or might become so, and the hybrid hasn't tested any other charge. The valence-band top is the perfect cell's highest level, moved by r²SCAN's step from its k-point to the true top, and the gap of 1.0 eV is HSE06's by our DFT code. These values leave out spin–orbit coupling, which hardly changes the ground state's gap.", "Only the nearest neighbours are listed, so longer bonds may be left out.", "The remaining notes are on the crystal's structure and ground state.", "r²SCAN+rVV10 puts Cu's and Ag's filled d levels too high, so such a compound's gap is typically 0.6 to 1.1 eV too narrow, and can close."], "caution": "Some of these results are doubtful; see the notes after them.", "structure": {"cell": {"a": 12.276, "b": 7.176, "c": 6.844}, "sites": [["Ag", "8b", 0.174, 0.1447, 0], ["Sn", "4a", 0, 0.3287, 0.4623], ["Se", "4a", 0, 0.3275, 0.8449], ["S", "8b", 0.164, 0.1797, 0.3644]], "relaxed_in": "r²SCAN+rVV10", "starting_structure": "a calculated one from the Alexandria database"}, "values": {"host_band_gap_eV": 1.04, "stable_charges": [1, 0, -1], "transition_levels": [{"charges": "+1/0", "above_valence_band_eV": 0.66, "below_conduction_band_eV": 0.39}, {"charges": "0/-1", "above_valence_band_eV": 0.7, "below_conduction_band_eV": 0.34}]}, "ground_state": {"method": "r²SCAN+rVV10", "program": "our DFT code", "energy_above_hull_meV_per_atom": 40, "magnetic_order": "none"}, "repeats": [{"of": "the study of a defect in HSE06", "report": ["Our DFT code repeated one HSE06 run for each charge that counts, on the structure that was picked from VASP's runs, with its own PAW files. Counting from the valence-band top, it has (+1/0) at 0.64 eV (0.66 eV); (0/−1) at 0.69 eV (0.70 eV). VASP's values are in brackets. The gap, the step from the supercell's k-point to the true valence-band top and the permittivity weren't repeated. Our DFT code's orbitals weren't examined, so VASP's runs decide which states count."], "run_times": {"this_calculation": ["Our DFT code, HSE06 single point, 4 runs (48 atoms, 1 k-point): from 67 s to 1.7 min (charged cell) on 16 vCPUs, summing to 5.6 min.", "pydefect, finite-size charge corrections, 2 runs: 2 s each on 4 vCPUs (AMD EPYC).", "Our DFT code, r²SCAN+rVV10 single point with band energies (12 atoms, 64 k-points, bands at 26 k-points): 50 s on 4 vCPUs (Intel Xeon).", "Together these used 93 vCPU-minutes."]}}], "notes_on_the_results": {"notes": ["As the Fermi level rises through the gap, the defect's charge goes from +1 to 0, then −1. (+1/0) lies 0.66 eV above the valence-band top and 0.39 eV below the conduction-band bottom. (0/−1) lies 0.70 eV above the valence-band top and 0.34 eV below the conduction-band bottom.", "Counting from the valence-band top, the study from r²SCAN+rVV10's energies, in the same gap, has (+1/0) at 0.57 eV; (0/−1) at 0.60 eV.", "At a charge of +1, it has 2 Sn at 2.14 to 2.24 Å, where Se had 2 Sn at 2.61 Å and 2 Ag at 2.72 Å (of which 2 Ag are now 3.74 Å away), and lies 0.9 Å off the site. At a charge of 0, with one unpaired electron and 50% of the atoms' spin on one Sn and one Se, it has 2 Sn at 2.01 to 2.43 Å, where Se had 2 Sn at 2.61 Å and 2 Ag at 2.72 Å (of which 2 Ag are now 3.75 to 3.79 Å away), and lies 1.0 Å off the site. At a charge of −1, it has 1 Sn at 2.00 Å, where Se had 2 Sn at 2.61 Å and 2 Ag at 2.72 Å (of which 2 Ag are now 3.15 to 3.23 Å away and 1 Sn is now 3.32 Å away), and lies 1.3 Å off the site.", "Not every starting structure settled in the search for a distortion that traps an electron at a charge of +1, so a lower state at a charge of 0 may have been missed.", "The charge 0 is stable by only 0.02 eV, which is within this method's error, so it may not be stable at all."], "on_the_method": {"known_error": "Twenty donors' levels were 0.13 eV from measured ones on average, but the eight deeper than 0.1 eV were 0.3 off and the worst 1.2."}}, "run_times": {"this_property": ["Our DFT code, r²SCAN single point, 2 runs (12 atoms): 15 s (36 k-points) and 34 s (128 k-points) on 4 vCPUs (AMD EPYC).", "Our DFT code, r²SCAN single point with band energies (12 atoms, 96 k-points, bands at 92 k-points): 16 s on 16 vCPUs (AMD EPYC).", "Our DFT code, r²SCAN single point with band energies (12 atoms, 96 k-points, bands at 4 k-points): 20 s on 4 vCPUs (AMD EPYC).", "Our DFT code, HSE06 single point with band energies (12 atoms, 64 k-points, bands at 1 k-point): 2.4 min on 16 vCPUs (Intel Xeon).", "Our DFT code, r²SCAN single point with band energies (12 atoms, 64 k-points, bands at 4 k-points): 34 s on 4 vCPUs (Intel Xeon).", "Our DFT code, r²SCAN DFPT permittivity and Born charges with their ground state (12 atoms, 36 k-points): 4.0 min on 16 vCPUs (Intel Xeon).", "Our DFT code, r²SCAN DFPT Γ-point phonons with their ground state (12 atoms, 36 k-points): 17 min on 16 vCPUs (Intel Xeon).", "pydefect, finite-size charge corrections, 15 runs: 2 to 4 s each on 4 vCPUs (AMD EPYC), summing to 42 s.", "Its runs, timed or not, include those on the perfect crystal, and the semilocal search for the defect's structures."]}}